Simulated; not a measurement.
{"formula": "CaMgAsCl", "space_group": "R-3m", "property": "one free layer's structure and bands, and the energy to peel it off the crystal", "method": {"name": "r²SCAN+rVV10, with HSE06 for the gap that is marked so", "program": "dft", "known_error": "In our tests its exfoliation energies lay within the wide scatter of measurements for three crystals and 35% under the one measurement for a fourth, the gaps of 11 monolayers were on average a fifth narrower than tunnelling spectra give on a substrate (which itself narrows them), and the ionisation energies of three dichalcogenides were within 0.15 eV of the usual values on a substrate, so that with the narrow gaps their affinities came out 0.4 to 0.6 eV too large, while wide-gap BN's ionisation energy was 1.5 eV too small. Those tests were all without HSE06."}, "notes": ["The layer's values leave out spin–orbit coupling.", "The shortest contact between the crystal's layers is Cl–Cl.", "The layer was relaxed with about 14 Å of vacuum between its images, keeping its symmetry, and wasn't tested for distortions or unstable vibrations. Its cell is converged to about 0.3% by its stress, with any steps made between relaxations in fixed cells.", "The space group and the ground state are the bulk crystal's, as are the sizes of the errors in the later notes, though their warnings about the method hold for the layer too.", "The remaining notes are on the crystal's structure and ground state.", "The gap in r²SCAN+rVV10 is typically 20 to 30% too narrow, by our tests."], "caution": "Some of these results are doubtful; see the notes after them.", "values": {"exfoliation_energy_meV_per_Å2": 14.5, "exfoliation_energy_meV_per_atom": 29, "layer_band_gap_eV": 2.39, "layer_gap_is_direct": false, "layer_least_direct_gap_eV": 3.08, "layer_valence_top_at": "Γ", "layer_conduction_bottom_at": "M", "layer_band_gap_hse06_eV": 2.69, "layer_ionisation_energy_eV": 5.48, "layer_electron_affinity_eV": 3.09, "layer_magnetic_order": "none", "layer_thickness_between_outermost_nuclei_Å": 9.78, "layer_strain_when_freed_percent": -0.8, "layer_spacing_in_the_crystal_Å": 12.13, "shortest_contact_between_layers_Å": 3.52}, "structure": {"free_layer": {"layer_group_in_its_standard_setting": "p-3m1", "cell": {"a": 4.271, "b": 4.271, "gamma": 120.0}, "columns": ["element", "x", "y", "height_Å"], "atoms": [["Ca", 0.0, 0.0, -3.598], ["Ca", 0.0, 0.0, 3.598], ["Mg", 0.3333, 0.6667, -0.945], ["Mg", 0.6667, 0.3333, 0.945], ["As", 0.6667, 0.3333, -1.784], ["As", 0.3333, 0.6667, 1.784], ["Cl", 0.3333, 0.6667, -4.889], ["Cl", 0.6667, 0.3333, 4.889]], "relaxed_in": "r²SCAN+rVV10"}, "bulk_crystal": {"cell": {"a": 4.305, "c": 36.387}, "sites": [["Ca", "6c", 0, 0, 0.0985], ["Mg", "6c", 0, 0, 0.3073], ["As", "6c", 0, 0, 0.3822], ["Cl", "6c", 0, 0, 0.201]], "relaxed_in": "r²SCAN+rVV10", "starting_structure": "a calculated one from the Alexandria database"}}, "ground_state": {"method": "r²SCAN+rVV10", "program": "dft", "energy_above_hull_meV_per_atom": 20, "magnetic_order": "none"}, "notes_on_the_results": {"notes": ["Where the edges lie is less sure than the gap, since other valleys may come close.", "In HSE06, by the DFT code, at the same positions and without spin–orbit coupling, the layer's gap is 2.69 eV, indirect by 0.74 eV. The crystal's gap in HSE06 is 2.64 eV."]}, "run_times": {"this_property": ["r²SCAN+rVV10 single point, 8 runs (8 atoms): from 8 s to 16 s (both of those: 108 k-points) on 4 vCPUs (Intel Xeon), summing to 94 s.", "r²SCAN+rVV10 relaxation in a fixed cell, 3 runs (8 atoms, 36 k-points, cell with vacuum, 5 steps): 14 to 17 s each on 4 vCPUs (Intel Xeon), summing to 48 s.", "r²SCAN+rVV10 single point with band energies, 2 runs (8 atoms, 36 k-points, cell with vacuum): 19 s (bands at 16 k-points) and 25 s (bands at 32 k-points) on 4 vCPUs (Intel Xeon).", "HSE06 single point with band energies (8 atoms, 27 k-points, bands at 2 k-points, cell with vacuum): 28 s on 16 vCPUs (Intel Xeon).", "HSE06 single point (8 atoms, 64 k-points): 12 s on 16 vCPUs (Intel Xeon).", "Together these used 23 vCPU-minutes."]}}